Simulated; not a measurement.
{"formula": "Zn3Al2Se6", "space_group": "R3", "property": "spin–orbit splittings at the band edges", "method": {"name": "r²SCAN with spin–orbit coupling", "program": "dft", "known_error": "In our tests on 11 semiconductors with no atom heavier than tellurium, r²SCAN's split-off energies were typically 5% under the measured ones (in Carrier and Wei, arXiv:cond-mat/0403409), while its gaps are usually too narrow, and its spin splittings have had only one test against measurement (Sakano et al., arXiv:1205.3005)."}, "notes": ["The bands, and so the gap, were made self-consistent with spin–orbit coupling, with no atom moved.", "Coordinates of k are in the reciprocal axes of the conventional cell.", "The remaining notes are on the crystal's structure and ground state.", "The gap in r²SCAN is typically 20 to 30% too narrow, by our tests."], "values": {"r²SCAN_gap_without_the_coupling_eV": 2.37, "r²SCAN_gap_with_the_coupling_eV": 2.31, "valence_top_at": "near k = (0.07, −0.04, 0.01)", "conduction_bottom_at": "Γ", "valence_spin_splitting_meV": 26, "conduction_spin_splitting_meV": 0, "conduction_spin_splitting_coefficient_α_eV_Å": 0.08}, "structure": {"cell": {"a": 6.871, "c": 19.322}, "sites": [["Zn", "9b", 0.0058, 0.3153, 0], ["Al", "3a", 0, 0, 0.1646], ["Al", "3a", 0, 0, 0.501], ["Se", "3a", 0, 0, 0.29], ["Se", "3a", 0, 0, 0.6267], ["Se", "3a", 0, 0, 0.9476], ["Se", "9b", 0.0031, 0.3348, 0.1273]], "relaxed_in": "r²SCAN", "starting_structure": "a calculated one, made by putting other elements into a structure from the Materials Project or the Crystallography Open Database and relaxing it with the learned potential PET-OMat"}, "ground_state": {"method": "r²SCAN", "program": "dft", "energy_above_hull_meV_per_atom": 21, "magnetic_order": "none"}, "notes_on_the_results": {"notes": ["Without the coupling, neither edge is a threefold level that lies clear of the other bands, so no split-off energy is given.", "Spins at the valence edge: the band's two branches lie 26 meV apart. The edge lies 0.064 Å⁻¹ from Γ, where time reversal makes them meet, and 16 meV higher than the band there. The mean of the two branches is higher at the edge too, and without the coupling the edge already lies 0.13 Å⁻¹ from Γ. So it has been moved by something besides the splitting, and no linear coefficient describes it. Close to Γ the band's branches part by 2αk, with α of 0.39 eV Å across [0 0 1] and next to nothing along it, which doesn't count as the edge's.", "Spins at the conduction edge: the band's two branches lie within 1 meV of each other. Near Γ they part by 2αk, with a linear coefficient α of 0.08 eV Å across [0 0 1] and next to nothing along it. The spins circle round the point at right angles to k, in Rashba's pattern. Their component along any one axis makes up at most 50% of their squared length, with each direction of k weighted by its splitting squared. Rashba's pattern makes up 100% of the spins' squared length, with the same weights."]}, "run_times": {"this_property": ["r²SCAN+SOC single point with band energies (11 atoms, 50 k-points, with a search for the band edges over many further k-points): 38 s on 16 vCPUs (AMD EPYC)."]}}